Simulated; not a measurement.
{"formula": "BiB3O6", "space_group": "C2", "property": "Bader charges", "method": {"name": "r²SCAN, with Bader's analysis of the density", "program": "our DFT code", "known_error": "In our tests on over 100 crystals, our DFT code's and VASP's mean charges of an element differed by 0.01 e in the median, and by about 0.3 e at most, in perchlorates, where our DFT code's match a calculation with all the electrons."}, "notes": ["Sites are numbered by element in the order of the structure's list, and are given only where an element's atoms differ by 0.05 e or more.", "A Bader charge is not an oxidation state: in a salt it's usually smaller, and in an alloy it also counts how the atoms share the space.", "Our own script averages the atoms' charges, and gives any maximum of the density on a bond between two like atoms of a non-metal or metalloid to those atoms.", "The values leave out spin–orbit coupling.", "The remaining notes are on the crystal's structure and ground state.", "A real form can lie above another if it is made at high pressure or temperature. DFT can also misrank two forms, as r²SCAN puts rutile above anatase, and hcp Co above bcc.", "With spin–orbit coupling a gap in r²SCAN is usually too narrow, so it needn't be nearer the real one than the gap without."], "values": {"mean_charges_e": {"Bi": 2.07, "B": 2.43, "O": -1.56}, "charges_of_unlike_sites_e": {"O1": -1.58, "O2": -1.63, "O3": -1.47}, "mean_basin_volumes_Å3": {"Bi": 20.4, "B": 1.4, "O": 14.8}}, "structure": {"cell": {"a": 7.089, "b": 5.08, "c": 6.546, "beta": 105.25}, "sites": [["Bi", "2a", 0, 0, 0], ["B", "2b", 0, 0.7147, 0.5], ["B", "4c", 0.2485, 0.5587, 0.3051], ["O", "4c", 0.0928, 0.8896, 0.6829], ["O", "4c", 0.1478, 0.549, 0.452], ["O", "4c", 0.2084, 0.7035, 0.1227]], "relaxed_in": "r²SCAN", "starting_structure": "a calculated one from the Materials Project"}, "ground_state": {"method": "r²SCAN", "program": "our DFT code", "energy_above_hull_meV_per_atom": 12, "magnetic_order": "none"}, "notes_on_the_results": {"notes": ["The remaining notes are on the crystal's structure and ground state.", "The crystal's relaxation began in space group P1 with 10 atoms in the primitive cell, and ended within 0.03 Å of the higher symmetry of space group C2.", "The crystal lies 12 meV per atom above another structure of this formula, one from the Materials Project in space group Pca2_1.", "Without spin–orbit coupling, a wide gap in r²SCAN of an oxide of Bi is typically within about 10% of the measured edge of absorption."]}, "run_times": {"this_property": ["Our DFT code, r²SCAN single point with Bader charges (10 atoms, 360 k-points): 11 s on 16 vCPUs (AMD EPYC)."]}}